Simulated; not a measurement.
{"formula": "K4PoSe", "space_group": "P4/mmm", "property": "refractive index and optical absorption", "method": {"name": "r²SCAN+rVV10 by independent particles, moved to HSE06's gap, without excitons, local fields, phonons or spin–orbit coupling", "program": "dft", "known_error": "In our tests on 54 crystals with direct gaps over 1.2 eV, it missed the refractive index measured below the gap by 3% on average, while Abbe numbers were about a quarter too high, and absorption near the edge was often only half the measured."}, "notes": ["If p, d or f levels of Po form a band edge, spin–orbit coupling mixes them, which can shrink the spread between polarisations.", "The onsets share the error of HSE06's gap. We have no test against measurement on compounds of Po or At, and in our tests on 56 of Tl, Pb or Bi, HSE06 without spin–orbit coupling missed the measured gap by 0.5 eV on average, and was usually too wide.", "The remaining notes are on the crystal's structure and ground state.", "Nearly all the compounds of Po from which the hull is built are copies of like elements' compounds, so a missing competing phase is likelier than usual.", "Without spin–orbit coupling, the gap in r²SCAN+rVV10 of a compound of Pb, Bi or Po can be far wider than the real one, as it is in PbTe and Bi₂Te₃.", "With spin–orbit coupling a gap in r²SCAN+rVV10 is usually too narrow, so it needn't be nearer the real one than the gap without."], "caution": "Some of these results are doubtful; see the notes after them.", "values": {"refractive_index_at_long_wavelengths": 1.91, "electronic_permittivity": 3.64, "refractive_index_at_589_nm": 2.05, "refractive_index_at_589_nm_by_polarisation": {"across c": 2.05, "along c": 2.06}, "birefringence_at_long_wavelengths": 0.011, "birefringence_at_589_nm": 0.014, "abbe_number": null, "onset_of_direct_absorption_at_1_per_μm_eV": 2.55, "onset_above_band_gap_eV": 0.16, "onset_of_direct_absorption_at_10_per_μm_eV": 3.44, "direct_absorption_at_589_nm_per_μm": 0, "efficiency_of_an_ideal_solar_cell_0.5_μm_thick_by_direct_absorption_percent": 10.8}, "structure": {"cell": {"a": 5.609, "c": 8.012}, "sites": [["K", "4i", 0, 0.5, 0.2668], ["Po", "1a", 0, 0, 0], ["Se", "1d", 0.5, 0.5, 0.5]], "relaxed_in": "r²SCAN+rVV10", "starting_structure": "a guess, made by putting other elements into another crystal's structure, with its cell estimated from like compounds, by learned potentials and a fit to DFT's volumes"}, "ground_state": {"method": "r²SCAN+rVV10", "program": "dft", "energy_above_hull_meV_per_atom": 17, "magnetic_order": "none"}, "notes_on_the_results": {"notes": ["Every transition is moved up by 0.41 eV, which makes the least direct gap 2.45 eV, as in HSE06. The band gap in HSE06 is 2.38 eV, and without phonons nothing is absorbed between the two.", "The transition across r²SCAN+rVV10's least direct gap, at Γ, is allowed: its Kane energy 2|p|²/m is 1.26 eV, as a mean over polarisations (1.9 across c and 0.00 along c). That is summed over the 2 transitions within about 0.03 eV of the lowest.", "Some polarisation reaches 1 per μm at 2.49 eV, and at 2.71 eV all of them do, a spread of 0.21 eV. By axis, it is first reached at 2.49 eV across c and 2.71 eV along c.", "Up to 9 eV, the mean ε₂, smoothed by 0.1 eV, has peaks of 4.6 at 4.4 eV and 5.7 at 5.7 eV.", "The mean index rises by 0.1721 from 656 to 486 nm, for an Abbe number of 6.1, which doesn't count, since the crystal absorbs at or near those wavelengths.", "Sunlight (AM1.5G) offers 7.7 mA/cm² above the band gap of 2.38 eV, of which a film 500 nm thick on a mirror, with no reflection at its front, absorbs 5.7 by direct transitions. With only the radiative loss of a perfect absorber with that gap, a film's efficiency would be 10.8%.", "Spin–orbit coupling, which is left out, narrows the least direct gap by 0.63 eV, and may move the onsets by as much. The absorption at 589 nm could then be much stronger. A solar cell's efficiency could be far from this one."]}, "run_times": {"this_property": ["HSE06 single point (6 atoms, 32 k-points): 32 s on 16 vCPUs (Intel Xeon).", "r²SCAN+rVV10 single point with independent-particle optics, 2 runs (6 atoms, 64 k-points): 23 s (1 k-point for the optics, 14 empty bands) and 2.8 min (43 empty bands, k·p interpolation between the k-points) on 4 vCPUs (Intel Xeon).", "Together these used 21 vCPU-minutes."]}}